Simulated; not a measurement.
{"formula": "PtPb", "space_group": "P6_3/mmc", "property": "an error bar on a formation energy", "method": {"name": "BEEF-vdW's ensemble, starting from the crystal as relaxed in r²SCAN", "program": "VASP 6.6.1", "settings": {"compare": "elements"}, "run_in": "BEEF-vdW", "as_run": ["Energies in BEEF-vdW, by VASP. Each spread is one standard deviation over its ensemble of functionals, with the structures and densities held.", "The crystal was relaxed again in BEEF-vdW, without spin, as its ground state had no moments, and its volume grew by 7.7%."], "by_quantity": ["formation energy: BEEF-vdW, with its ensemble's spread"], "in_general": "The crystal, its elements and competing phases are relaxed in BEEF-vdW, which has an ensemble of variants (Wellendorff et al., 2012). All variants are GGAs with the same dispersion, so their spread misses shared errors. Of our 124 nonmagnetic compounds, 65% had a measured enthalpy within one spread. BEEF-vdW's formation enthalpies averaged 0.18 eV per atom too shallow for insulators, 0.12 for carbides, nitrides and borides, and about right for intermetallics. VASP gives the energies, their parts, forces and stresses, and ASE makes the ensemble's members from the parts. Our own scripts step the structures to their minima, take differences between phases, and work out the members' spread and shares."}, "notes": ["Energies in BEEF-vdW, by VASP. Each spread is one standard deviation over its ensemble of functionals, with the structures and densities held.", "It wasn't set against any competing phase."], "values": {"formation_energy_in_BEEF-vdW_in_eV_per_atom": -0.205, "spread_of_the_formation_energy_over_BEEF-vdW's_ensemble_in_eV_per_atom": 0.102}, "structure": {"cell": {"a": 4.32, "c": 5.522}, "sites": [["Pt", "2a", 0, 0, 0], ["Pb", "2c", "1/3", "2/3", 0.25]], "relaxed_in": "r²SCAN", "starting_structure": "a calculated one from the Materials Project"}, "notes_on_the_results": {"notes": ["The crystal was relaxed again in BEEF-vdW, without spin, as its ground state had no moments, and its volume grew by 7.7%.", "Formation energy: −0.205 eV per atom, with a spread of 0.102, from fcc Pt (space group Fm-3m, ferromagnetic in BEEF-vdW, unlike the real metal) and fcc Pb (space group Fm-3m)."], "on_the_method": {"uncertainty_of_the_calculation": {"formation energy": "0.1 eV per atom"}}}, "run_times": {"this_calculation": ["VASP, BEEF-vdW single point (4 atoms, 100 k-points, light settings): 29 s on 16 vCPUs (AMD EPYC).", "The learned potential PET-OMat, finite-difference Hessian to precondition DFT's relaxation, 2 runs (4 atoms): 8 to 9 s each on 4 vCPUs (AMD EPYC).", "VASP, BEEF-vdW relaxation, 2 runs (4 atoms): 80 s (294 k-points, 4 steps) and 3.7 min (1,440 k-points, 3 steps) on 16 vCPUs.", "VASP, BEEF-vdW single point with its error ensemble, 3 runs: from 15 s (1 atom, 15×15×15 k-mesh) to 85 s (4 atoms, 1,440 k-points) on 16 vCPUs, summing to 2.1 min.", "Together these used 2.1 vCPU-hours."]}}